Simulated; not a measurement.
{"formula": "In2NpO6", "space_group": "P4_2/mnm", "property": "relaxed structure and formation energy", "method": {"name": "r²SCAN", "program": "dft", "known_error": "On compounds of Pa to Cm in our tests, with or without rVV10, it missed over 50 measured formation enthalpies by 0.07 to 0.08 eV per atom and 147 volumes by 2.2% on average."}, "notes": ["A learned potential took the relaxation's first steps, and DFT finished it. No distortion of lower symmetry was looked for, except any that an order of spins or orbitals brings, so the crystal may be unstable against one.", "The values with spin–orbit coupling rest on a further run, with no atom moved and the spins started along c. All the others leave it out. With Pa to Cm we haven't tested the coupling's effect on the formation energy against measurement, and it can differ much between functionals and between programs.", "The hull is built from a list of measured and predicted phases of these elements, in the same method. Most of those were relaxed by a learned potential and then loosely by DFT, which in a few left the potential's cell as it was.", "In our tests the cohesive energies of Th to Cm missed by up to 1 eV per atom.", "A label such as O1 counts that element's sites, in the structure's order.", "The formation energy is relative to tetragonal In, α-Np and O₂ molecules.", "Our list of phases has no other structure of this formula, so none was compared.", "A partly filled 5f shell has several states in r²SCAN, and a calculation can end in one that is up to 0.1 eV per atom above the lowest, with another gap and another ranking of the magnetic orders.", "The moments on neptunium are the spins alone, without the orbital moment, which opposes the spin and is usually as large or larger. The real moments on neptunium, and their order, may be quite different, or they may vanish.", "Neptunium has no stable isotope, so this crystal is radioactive.", "Its gap is called direct or indirect in the zone of the magnetic cell, which is twice as large as the crystal's primitive cell and folds its bands. r²SCAN puts the filled 5f levels of neptunium too high and the empty ones too low, so the real gap may be much wider than r²SCAN's, as it was by 1.5 to 2 eV in our tests of three dioxides.", "With spin–orbit coupling a gap in r²SCAN is usually too narrow, so it needn't be nearer the real one than the gap without.", "r²SCAN can choose the wrong magnetic order, or give one to a crystal that really has none."], "caution": "Some of these results are doubtful; see the notes after them.", "structure": {"cell": {"a": 4.933, "c": 9.895}, "sites": [["In", "4e", 0, 0, 0.3341], ["Np", "2a", 0, 0, 0], ["O", "4f", 0.2968, 0.2968, 0], ["O", "8j", 0.307, 0.307, 0.3402]], "relaxed_in": "r²SCAN", "before_relaxation": {"source": "a calculated one from the Alexandria database", "space_group": "P4_2/mnm", "cell": {"a": 5.001, "c": 9.969}, "sites": [["In", "4e", 0, 0, 0.3343], ["Np", "2a", 0, 0, 0], ["O", "4f", 0.2957, 0.2957, 0], ["O", "8j", 0.3076, 0.3076, 0.341]]}}, "values": {"formation_energy_eV_per_atom": -2.344, "energy_above_hull_meV_per_atom": 4, "cohesive_energy_eV_per_atom": 5.26, "band_gap_eV": 1.82, "gap_is_direct": true, "least_direct_gap_eV": 1.82, "density_g_per_cm3": 7.76, "volume_Å3_per_atom": 13.38, "magnetic_order": "antiferromagnetic", "kind_of_order_is_decided_in_this_method": true, "net_moment_μB_per_formula_unit": 0.0, "formation_energy_with_spin_orbit_eV_per_atom": -2.376, "band_gap_with_spin_orbit_eV": 1.69, "dimensions_of_bonding": 3, "is_polar": false, "nearest_neighbours_Å": {"Np–O": 2.07, "In–O": 2.14}, "neighbours": {"In": "6 O (2 at 2.14, 2 at 2.17 and 2 at 2.19 Å) [InO₆ octahedron, angles 76 to 101°]", "Np": "6 O (2 at 2.07 and 4 at 2.08 Å) [NpO₆ octahedron, angles 81 to 99°]", "O1": "1 Np at 2.07 Å and 2 In at 2.17 Å", "O2": "1 Np at 2.08 Å and 2 In at 2.14 and 2.19 Å"}, "shortest_distances_of_other_pairs_Å": {"In–In": 3.28, "In–Np": 3.31}, "lowest_mixture_of_other_formulas": [{"formula": "In2O3", "space_group": "Ia-3", "share_of_atoms": 0.556, "formation_energy_eV_per_atom": -1.851, "structure_is_from": "the Materials Project"}, {"formula": "NpO3", "space_group": "I4/mcm", "share_of_atoms": 0.444, "formation_energy_eV_per_atom": -2.971, "structure_is_by_analogy": true}], "energy_above_that_mixture_meV_per_atom": 4}, "notes_on_the_results": {"notes": ["Through its 6 O, In shares edges with 1 In and 1 Np, and corners with 4 In (In–O–In 126°) and 4 Np. Through its 6 O, Np shares edges with 2 In, and corners with 8 In.", "Its band edges weren't searched for again with spin–orbit coupling, so its gap with that may be too wide."]}, "run_times": {"relaxation_and_ground_state": ["The learned potential PET-OMat, first guess at the structure, which DFT may not use (18 atoms): 10 s on 4 vCPUs (AMD EPYC).", "r²SCAN single point, 6 runs: from 14 s (18 atoms, 75 k-points, light settings) to 2.3 min (36 atoms, 32 k-points, spin-polarised, light settings) on 4 vCPUs (Intel Xeon), summing to 5.0 min.", "r²SCAN single point, 10 runs (spin-polarised): from 8 s (18 atoms, 192 k-points) to 1.7 min (36 atoms, 96 k-points) on 16 vCPUs, summing to 7.7 min.", "r²SCAN relaxation (18 atoms, 75 k-points, spin-polarised, 6 steps): 18 s on 16 vCPUs (AMD EPYC).", "r²SCAN single point with band energies, 3 runs (36 atoms, spin-polarised): from 24 s (12 k-points, bands at 13 k-points) to 3.9 min (96 k-points, bands at 58 k-points) on 16 vCPUs, summing to 7.0 min.", "r²SCAN+SOC single point with band energies (36 atoms, 12 k-points, bands at 13 k-points): 7.4 min on 16 vCPUs (Intel Xeon).", "Together these used 6.3 vCPU-hours."]}}